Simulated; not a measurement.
{"formula": "TlYSe2", "space_group": "P6_3/mmc", "property": "band gap", "method": {"name": "HSE06, without phonons or spin–orbit coupling, but for the values that name the coupling", "program": "dft", "known_error": "In our tests on 56 compounds of Tl, Pb or Bi, HSE06 without spin–orbit coupling missed the measured gap by 0.5 eV on average, and was usually too wide."}, "notes": ["The change that spin–orbit coupling makes to the gap is from HSE06 made self-consistent with it.", "In our tests on 16 gaps under 4 eV, HSE06 with the coupling was 0.2 eV narrower than measured on average, and it can be 1 eV narrower in an ionic crystal."], "structure": {"cell": {"a": 4.129, "c": 15.464}, "sites": [["Tl", "2c", "1/3", "2/3", 0.25], ["Y", "2a", 0, 0, 0], ["Se", "4f", "1/3", "2/3", 0.603]], "relaxed_in": "r²SCAN+rVV10", "starting_structure": "a calculated one from the Alexandria database"}, "values": {"band_gap_eV": 1.74, "gap_type": "indirect", "valence_top_at": "Γ", "conduction_bottom_at": "K", "least_direct_gap_eV": 2.84, "least_direct_gap_at": "Γ", "band_gap_with_spin_orbit_eV": 1.53, "least_direct_gap_with_spin_orbit_eV": 2.66}, "ground_state": {"method": "r²SCAN+rVV10", "program": "dft", "energy_above_hull_meV_per_atom": 0, "band_gap_eV": 1.46, "band_gap_with_spin_orbit_eV": 1.24, "magnetic_order": "none"}, "run_times": {"this_property": ["HSE06 single point with band energies, 2 runs (8 atoms): 14 s (32 k-points, bands at 1 k-point) and 18 s (98 k-points, bands at 4 k-points) on 16 vCPUs.", "HSE06+SOC single point with band energies (8 atoms, 32 k-points, bands at 1 k-point): 2.7 min on 16 vCPUs (Intel Xeon).", "Together these used 51 vCPU-minutes."]}}